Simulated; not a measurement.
{"formula": "Na2MgTeS4", "space_group": "Imma", "property": "Bader charges", "method": {"name": "r²SCAN, with Bader's analysis of the density", "program": "our DFT code", "known_error": "In our tests on over 100 crystals, our DFT code's and VASP's mean charges of an element differed by 0.01 e in the median, and by about 0.3 e at most, in perchlorates, where our DFT code's match a calculation with all the electrons."}, "notes": ["Sites are numbered by element in the order of the structure's list, and are given only where an element's atoms differ by 0.05 e or more.", "A Bader charge is not an oxidation state: in a salt it's usually smaller, and in an alloy it also counts how the atoms share the space.", "Our own script averages the atoms' charges, and gives any maximum of the density on a bond between two like atoms of a non-metal or metalloid to those atoms.", "The values leave out spin–orbit coupling."], "caution": "The crystal's structure or ground state is in some doubt; see the notes after the results.", "structure": {"cell": {"a": 7.773, "b": 7.804, "c": 11.004}, "sites": [["Na", "4a", 0, 0, 0], ["Na", "4c", 0.25, 0.25, 0.25], ["Mg", "4b", 0, 0, 0.5], ["Te", "4d", 0.25, 0.25, 0.75], ["S", "8h", 0, 0.0128, 0.7418], ["S", "8i", 0.2297, 0.25, 0.5088]], "relaxed_in": "r²SCAN", "starting_structure": "a calculated one from the Alexandria database"}, "values": {"mean_charges_e": {"Na": 0.86, "Mg": 1.71, "Te": 1.31, "S": -1.18}, "charges_of_unlike_sites_e": {"S1": -1.06, "S2": -1.31}, "mean_basin_volumes_Å3": {"Na": 9.0, "Mg": 5.9, "Te": 19.6, "S": 30.9}}, "ground_state": {"method": "r²SCAN", "program": "our DFT code", "energy_above_hull_meV_per_atom": 74, "magnetic_order": "none"}, "notes_on_the_results": {"notes": ["The remaining notes are on the crystal's structure and ground state.", "Without spin–orbit coupling, a narrow gap in r²SCAN of a compound of Sb, Te, Hg or Tl can be too wide as well as too narrow."]}, "run_times": {"this_property": ["Our DFT code, r²SCAN single point with Bader charges (16 atoms, 5×5×5 k-mesh): 43 s on 4 vCPUs (Intel Xeon)."]}}